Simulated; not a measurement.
{"conductor": "Cu (fcc)", "boundary": "Σ9 (110) twist boundary", "disorientation_deg": 38.9, "series": ["The resistance of grain boundaries in Cu (fcc): twist on (110)", "The resistance of the Σ9 (110) twist boundary in cubic conductors"], "method": "Landauer transmission at zero bias between two semi-infinite perfect crystals, from plane-wave PAW DFT in our DFT code, in r²SCAN, PBEsol and LAK (the meta-GGA of Lebeda, Aschebrock and Kümmel), all on one structure. The junction's potential comes from a slab of 347 atoms, with about 15 Å or more of each crystal, k-points that span 38 Å or more, a Gaussian smearing of 0.1 eV and no search for lower electronic states. Each crystal's potential comes from a bulk run of its own. The plane waves fade out smoothly around 450 eV in r²SCAN, 360 eV in PBEsol and 570 eV in LAK. The conductance per area, G, is averaged over the electrons' energies at 300 K, with the atoms at rest, and is summed over 477 inequivalent k-points in r²SCAN, which the program refined. With G₁ and G₂ the perfect crystals' ballistic conductances, the specific resistance is 1/G − (1/G₁ + 1/G₂)/2, a formula that takes the arriving electrons' directions to be randomised. 1 fΩ m² is 10⁻¹⁵ Ω m². In r²SCAN, PBEsol and LAK we left out the program's second self-consistent run, at 300 K and on refined k-points.", "structure_found_by": "The clean boundary is flat, ordered and at 0 K. 2,522 trials on interatomic potentials, ranked by the learned potential PET-MAD, proposed its forms. r²SCAN relaxed the best in a periodic bicrystal, whose boundaries are about 14 Å apart, and this is the lowest that ended soundly, or the simplest that ties with it. It was then set between two perfect crystals at r²SCAN's lattice, which were held at the offset of that bicrystal's grains, and r²SCAN relaxed the 19 Å between them again, in a slab with about 7 Å or more of each.", "tests": "On 15 ordered grain boundaries in 11 conductors, 25 Å of each crystal in the slab changed the resistance by at most 0.5%. Relaxing a region about 10 Å thicker around each of those boundaries changed its resistance by at most 2%. As a second code, SIESTA with TBtrans repeated 200 of our smaller ordered boundaries in PBEsol, on the same structures and by the same formula. Of those, 95 had a guest, and 183 were drawn at random. It gave no result on 2 more. Our DFT code's whole resistance differed from SIESTA's by a median 1.3%, and by at most 20%.", "lab_check": "This method missed its lab check. As a share of what measured polycrystals show for each boundary crossed, which is itself uncertain by up to twofold, the median resistance of clean coincidence boundaries was about 90% in Al, 20% in Cu and 20% in Ni. Against less certain measurements it was about 50% in Au and 80% in Mo. Aluminium's coherent twin resisted 9 times as much as in its one measurement, in each of two programs. Earlier studies by this method missed too, as real boundaries in bulk metals resisted more than the calculated ones.", "results": {"r²SCAN": {"specific_resistance_fOhm_m2": 0.239, "conductance_per_fOhm_m2": 0.9161, "perfect_crystal's_ballistic_conductance_per_fOhm_m2": 1.17, "percent_of_channels_reflected": 21.9, "percent_that_must_reflect_for_want_of_a_channel_at_the_same_wavevector_of_this_cell": 3.0, "program's_estimate_of_the_k_sum's_error_in_the_conductance_percent": 0.5}, "PBEsol": {"specific_resistance_fOhm_m2": 0.238, "conductance_per_fOhm_m2": 0.9173, "perfect_crystal's_ballistic_conductance_per_fOhm_m2": 1.17, "percent_of_channels_reflected": 21.9, "percent_that_must_reflect_for_want_of_a_channel_at_the_same_wavevector_of_this_cell": 3.0, "program's_estimate_of_the_k_sum's_error_in_the_conductance_percent": 0.5}, "LAK": {"specific_resistance_fOhm_m2": 0.245, "conductance_per_fOhm_m2": 0.9096, "perfect_crystal's_ballistic_conductance_per_fOhm_m2": 1.17, "percent_of_channels_reflected": 22.3, "percent_that_must_reflect_for_want_of_a_channel_at_the_same_wavevector_of_this_cell": 3.0, "program's_estimate_of_the_k_sum's_error_in_the_conductance_percent": 0.5}}, "range_across_methods_as_percent_of_their_mean": 2.7, "resistivity_that_one_such_boundary_across_a_line_every_10_nm_would_add_uOhm_cm": {"r²SCAN": 2.39, "PBEsol": 2.38, "LAK": 2.45}, "the_boundary": {"about": "In r²SCAN, for the clean boundary in the periodic bicrystal. A bond joins atoms within 3.05 Å. An atom is disturbed if its neighbours lie, as a root mean square, over a tenth of the shortest bond from their places in either grain.", "lattice_constants_A": [3.576, 3.576, 3.576], "energy_J_m2": 1.054, "excess_volume_A3_per_A2": 0.23, "repeat's_area_A2": 81.4, "the_boundary's_plane_is": "no mirror or glide plane", "disturbed_atoms_per_nm2": 44.2, "net_bonds_missing_per_nm2": 18.4, "shortest_distances_A": {"bicrystal": {"Cu–Cu": 2.25}, "bulk": {"Cu–Cu": 2.53}}}, "its_electrons": {"method": "r²SCAN", "percent_reflected_at_0.15_eV_below_the_Fermi_level_at_it_and_0.15_eV_above": [21, 22, 23], "least_and_most_Bader_charge_e": {"between_the_crystals": {"Cu": [-0.08, 0.11]}, "in_the_lower_crystal": {"Cu": 0.0}}}, "structure": {"repeat_in_the_plane_A": [[7.5851, 0.0, 0.0], [0.0, 10.727, 0.0]], "lower_crystal": {"fills_the_heights_below_A": 4.491, "vectors_A": [[-0.8428, -2.3838, 0.0], [3.3712, -1.1919, 0.0], [-1.2642, 1.7878, 1.2642]], "atoms_A": [["Cu", 2.318, 9.237, 6.387]]}, "atoms_between_A": [["Cu", 3.582, 7.454, 5.135], ["Cu", 6.953, 6.263, 5.123], ["Cu", 2.74, 5.071, 5.116], ["Cu", 6.111, 3.876, 5.124], ["Cu", 1.896, 2.684, 5.122], ["Cu", 5.269, 1.489, 5.116], ["Cu", 1.055, 0.297, 5.122], ["Cu", 4.425, 9.831, 5.13], ["Cu", 0.212, 8.643, 5.133], ["Cu", 2.319, 9.239, 6.406], ["Cu", 5.692, 8.049, 6.403], ["Cu", 1.477, 6.866, 6.388], ["Cu", 4.85, 5.668, 6.381], ["Cu", 0.632, 4.477, 6.378], ["Cu", 4.005, 3.282, 6.376], ["Cu", 7.377, 2.09, 6.383], ["Cu", 3.162, 0.895, 6.374], ["Cu", 6.533, 10.427, 6.384], ["Cu", 5.274, 1.493, 7.625], ["Cu", 1.894, 2.691, 7.647], ["Cu", 2.737, 5.081, 7.624], ["Cu", 1.049, 0.303, 7.643], ["Cu", 6.117, 3.877, 7.657], ["Cu", 6.963, 6.268, 7.646], ["Cu", 4.425, 9.828, 7.666], ["Cu", 0.212, 8.652, 7.682], ["Cu", 3.592, 7.462, 7.685], ["Cu", 3.156, 0.899, 8.871], ["Cu", 4.005, 3.294, 8.884], ["Cu", 0.632, 4.477, 8.903], ["Cu", 7.377, 2.099, 8.923], ["Cu", 4.867, 5.667, 8.89], ["Cu", 6.52, 10.43, 8.907], ["Cu", 1.487, 6.887, 8.914], ["Cu", 5.704, 8.046, 8.965], ["Cu", 2.319, 9.246, 8.971], ["Cu", 5.256, 1.519, 10.11], ["Cu", 2.744, 5.093, 10.098], ["Cu", 1.026, 0.301, 10.138], ["Cu", 6.996, 6.272, 10.155], ["Cu", 1.884, 2.689, 10.189], ["Cu", 4.432, 9.821, 10.196], ["Cu", 6.14, 3.873, 10.232], ["Cu", 3.601, 7.476, 10.247], ["Cu", 0.212, 8.671, 10.261], ["Cu", 3.107, 0.881, 11.324], ["Cu", 4.916, 5.694, 11.345], ["Cu", 3.991, 3.352, 11.379], ["Cu", 6.511, 10.51, 11.426], ["Cu", 1.466, 6.854, 11.43], ["Cu", 0.68, 4.434, 11.436], ["Cu", 7.36, 2.117, 11.517], ["Cu", 2.288, 9.203, 11.578], ["Cu", 5.787, 8.052, 11.583], ["Cu", 5.007, 1.59, 12.525], ["Cu", 2.923, 5.163, 12.525], ["Cu", 1.11, 0.321, 12.579], ["Cu", 6.923, 6.12, 12.629], ["Cu", 4.493, 9.794, 12.677], ["Cu", 3.592, 7.52, 12.809], ["Cu", 1.996, 2.707, 12.86], ["Cu", 6.232, 3.69, 13.134], ["Cu", 7.213, 9.347, 13.446], ["Cu", 0.963, 7.385, 13.747], ["Cu", 6.786, 1.046, 13.802], ["Cu", 3.133, 0.706, 13.811], ["Cu", 4.881, 5.687, 13.798], ["Cu", 1.116, 4.814, 13.815], ["Cu", 2.451, 9.136, 14.375], ["Cu", 6.042, 7.668, 14.705], ["Cu", 3.451, 3.987, 14.731], ["Cu", 5.271, 10.112, 14.916], ["Cu", 2.815, 6.443, 14.923], ["Cu", 4.739, 1.904, 14.958], ["Cu", 0.269, 2.881, 14.942], ["Cu", 1.12, 0.429, 15.039], ["Cu", 6.893, 5.387, 15.07], ["Cu", 7.405, 9.389, 16.038], ["Cu", 4.049, 8.276, 16.103], ["Cu", 2.407, 2.272, 16.104], ["Cu", 0.707, 7.101, 16.157], ["Cu", 3.271, 10.689, 16.197], ["Cu", 5.774, 3.58, 16.213], ["Cu", 1.511, 4.683, 16.224], ["Cu", 4.831, 5.891, 16.232], ["Cu", 6.639, 1.102, 16.267], ["Cu", 1.959, 8.891, 17.326], ["Cu", 6.159, 7.667, 17.359], ["Cu", 3.625, 4.077, 17.396], ["Cu", 5.344, 10.041, 17.43], ["Cu", 4.511, 1.734, 17.449], ["Cu", 2.772, 6.5, 17.445], ["Cu", 1.135, 0.513, 17.471], ["Cu", 0.292, 2.907, 17.463], ["Cu", 7.019, 5.313, 17.506], ["Cu", 7.443, 9.455, 18.642], ["Cu", 4.059, 8.272, 18.661], ["Cu", 0.693, 7.107, 18.684], ["Cu", 3.239, 10.654, 18.697], ["Cu", 2.39, 2.312, 18.692], ["Cu", 4.89, 5.886, 18.709], ["Cu", 6.598, 1.118, 18.735], ["Cu", 5.753, 3.511, 18.72], ["Cu", 1.549, 4.704, 18.725], ["Cu", 1.962, 8.877, 19.922], ["Cu", 6.169, 7.683, 19.925], ["Cu", 5.334, 10.055, 19.951], ["Cu", 4.487, 1.718, 19.968], ["Cu", 1.122, 0.526, 19.965], ["Cu", 2.8, 6.497, 19.964], ["Cu", 0.28, 2.915, 19.972], ["Cu", 3.644, 4.102, 19.958], ["Cu", 7.019, 5.305, 19.983], ["Cu", 4.909, 5.898, 21.226], ["Cu", 0.696, 7.095, 21.217], ["Cu", 4.066, 8.28, 21.211], ["Cu", 7.438, 9.469, 21.204], ["Cu", 3.224, 10.658, 21.222], ["Cu", 6.596, 1.125, 21.235], ["Cu", 2.383, 2.319, 21.227], ["Cu", 5.751, 3.51, 21.233], ["Cu", 1.541, 4.707, 21.236], ["Cu", 2.804, 6.498, 22.487], ["Cu", 6.175, 7.688, 22.475], ["Cu", 1.958, 8.878, 22.475], ["Cu", 5.33, 10.067, 22.481], ["Cu", 1.117, 0.532, 22.487], ["Cu", 4.487, 1.722, 22.489], ["Cu", 0.275, 2.918, 22.491], ["Cu", 3.645, 4.11, 22.487], ["Cu", 7.016, 5.305, 22.492]], "upper_crystal": {"fills_the_heights_above_A": 23.118, "vectors_A": [[0.8428, -2.3838, 0.0], [3.3712, 1.1919, 0.0], [-2.107, 0.5959, 1.2642]], "atoms_A": [["Cu", 7.016, 5.304, 19.958]]}}, "run_times": ["r²SCAN relaxation between two leads, in our DFT code (239 atoms): 737 s on 32 vCPUs (AMD EPYC).", "r²SCAN transmission in our DFT code (347 atoms): 505 s on one H100.", "PBEsol transmission in our DFT code (347 atoms): 428 s on one H100.", "LAK transmission in our DFT code (347 atoms): 745 s on one H100."]}